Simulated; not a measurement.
{"formula": "Ca2PtAs2", "space_group": "C2/m", "property": "orbital make-up of the electronic states", "method": {"name": "r²SCAN, with Löwdin's projections of the states", "program": "our DFT code", "known_error": "In our tests on 61 crystals, our DFT code and VASP agreed within 0.05 eV on a centre and 1 point on a share nine times in ten, but another choice of orbitals often changes a share by 10 to 60% of itself, and typically moves a centre by 0.1 eV, or by 0.3 for an early metal's d and 0.7 for a metal's p."}, "notes": ["Our DFT code projects the states on free atoms' orbitals, made orthogonal by Löwdin's method, and our own script averages over energy, so counts and shares are approximate.", "A shell's centre is the mean energy of the middle 80% of its filled states, over all its element's atoms, and its marks are the means around their 10% and 90% points. Its count includes its share of the bonds, so a formally empty shell has one too.", "Energies are from the Fermi level, and states are counted down to −12 eV, or −17 for As 4s and As 4p. A shell may have gaps between its marks, so its centre is a mean and needn't be a level. Weight in a distant band can pull a mark far out, and the centre too.", "Densities of states are of both spins, and are converged to about 5%, except beside narrow peaks and in dips. Those at the Fermi level are averaged over about 0.1 eV, so beside a steep edge they take in its tail.", "The rest of the states lies in shells that aren't named, such as most elements' outer s, or in no orbital, as between the atoms. Most metals' empty p shells aren't projected on, so their neighbours' counts and shares take in part of that weight.", "The empty d shell of Ca is projected on for the shares, and not for the counts.", "The d shell of Ca is wide enough to take in part of the neighbours' states, so its weight at the Fermi level can be too high.", "These states are calculated without spin–orbit coupling, which would split Pt 5d."], "structure": {"cell": {"a": 10.631, "b": 4.356, "c": 10.804, "beta": 115.86}, "sites": [["Ca", "4i", 0.0913, 0, 0.4003], ["Ca", "4i", 0.2949, 0, 0.8599], ["Pt", "4i", 0.4364, 0, 0.1864], ["As", "4i", 0.0282, 0, 0.8994], ["As", "4i", 0.3744, 0, 0.3866]], "relaxed_in": "r²SCAN", "starting_structure": "a calculated one from the Alexandria database"}, "values": {"filled_shells": {"Pt 5d": {"electrons_per_atom": 9.2, "centre_eV": -3.76, "lower_mark_eV": -5.4, "upper_mark_eV": -2.0}, "As 4s": {"electrons_per_atom": 1.7, "centre_eV": -11.77, "lower_mark_eV": -13.3, "upper_mark_eV": -7.3}, "As 4p": {"electrons_per_atom": 4.2, "centre_eV": -3.7, "lower_mark_eV": -6.2, "upper_mark_eV": -1.2}}, "states_at_the_fermi_level_per_eV_per_atom": 0.31, "mean_states_per_eV_per_atom_in_ranges_from_the_fermi_level": {"−1.5 to 0 eV": 0.27, "−0.3 to 0 eV": 0.16, "0 to 0.3 eV": 0.41, "0 to 1.5 eV": 0.45}, "shares_at_the_fermi_level_percent": {"As 4p": 40, "Ca 3d": 28, "Pt 5d": 9, "As 4s": 4, "the rest": 18}, "states_at_the_fermi_level_per_eV_per_atom_of_its_element": {"Ca 3d": 0.22, "Pt 5d": 0.15, "As 4s": 0.032, "As 4p": 0.31}}, "ground_state": {"method": "r²SCAN", "program": "our DFT code", "energy_above_hull_meV_per_atom": 78, "magnetic_order": "none"}, "notes_on_the_results": {"notes": ["Within 1.5 eV of the Fermi level the density of states, per eV and atom and averaged over about 0.1 eV, is highest (0.68) at +0.60 eV. It stays above half of that from +0.03 to +0.97 eV. Within 1.5 eV of the Fermi level it is lowest (0.10) at −0.25 eV."]}, "run_times": {"this_property": ["Our DFT code, r²SCAN single point with density of states, 2 runs (10 atoms, 9×9×9 k-mesh, 17×17×17 k-mesh for the density of states): 1.9 to 2.1 min each on 16 vCPUs (AMD EPYC).", "Of these, the runs added for the analysis of the shells (methods run: r²SCAN) used 34 vCPU-minutes.", "Of these, the runs added for the analysis of the Fermi level (methods run: r²SCAN) used 31 vCPU-minutes.", "A calculation may also rest on runs that weren't added for it."]}}